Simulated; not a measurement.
{"formula": "Ti2Pd3Pt", "space_group": "Cmmm", "property": "plasma frequency and Fermi velocity", "method": {"name": "r²SCAN", "program": "The DFT code and BoltzTraP2 26.3.1", "known_error": "In our tests on 28 metals, its plasma frequencies missed the measured ones by 13% in the median and were mostly too high, most of all in the magnets Fe and FeSn, at 1.7 and 2.6 times the measured."}, "notes": ["BoltzTraP2 interpolated the bands from 961 irreducible k-points. The sums over the Fermi surface are at 300 K, without spin–orbit coupling. The plasma frequency is Drude's, unscreened. All electrons are taken to have one mean free path λ, which isn't calculated. Correlations that make electrons heavier are left out.", "These are the figures of the magnetic order that is given, and can change much with that order.", "The remaining notes are on the crystal's structure and ground state.", "r²SCAN can give a metal moments that are too large, or that the real one lacks, and can choose the wrong order."], "values": {"plasma_frequency_eV": 3.44, "rms_fermi_velocity_1e5_m_per_s": 3.82, "resistivity_times_mean_free_path_1e-16_ohm_m2": 18.1, "lowest_plasma_frequency_eV": 2.8, "highest_plasma_frequency_eV": 4.22, "resistivity_times_mean_free_path_along_best_axis_1e-16_ohm_m2": 12.4, "resistivity_times_mean_free_path_along_worst_axis_1e-16_ohm_m2": 28.5, "spin_polarisation_of_current_percent": 2}, "structure": {"cell": {"a": 3.912, "b": 11.881, "c": 3.898}, "sites": [["Ti", "4i", 0, 0.3414, 0], ["Pd", "2c", 0.5, 0, 0.5], ["Pd", "4j", 0, 0.1695, 0.5], ["Pt", "2a", 0, 0, 0]], "relaxed_in": "r²SCAN", "starting_structure": "a calculated one from the Alexandria database"}, "ground_state": {"method": "r²SCAN", "program": "dft", "energy_above_hull_meV_per_atom": 86, "magnetic_order": "ferromagnetic"}, "notes_on_the_results": {"notes": ["The plasma frequency is 4.22 eV along c, 3.15 along a and 2.80 along b, with a root mean square of 3.44.", "The resistivity times λ is 12.4 × 10⁻¹⁶ Ω m² along c, 19.9 along a and 28.5 along b, with a harmonic mean of 18.1.", "The mean plasma frequency is 2.46 eV for the majority spin and 2.41 eV for the minority spin, which add in squares. In these sums the two spins have 0.34 and 0.13 states per eV and atom, with root-mean-square velocities of 3.19 and 5.16 × 10⁵ m/s. With one relaxation time, the current's spin polarisation is 2%, in favour of the majority spin."]}, "run_times": {"this_property": ["r²SCAN single point with band energies, 6 runs (6 atoms, 1,080 k-points, spin-polarised): from 11 s (bands at 320 k-points) to 29 s (bands at 149 k-points) on 16 vCPUs, summing to 2.1 min.", "BoltzTraP2, band interpolation and Boltzmann transport, 3 runs (6 atoms): from 11 s (9 bands, 149 irreducible k-points) to 16 s (10 bands, 961 irreducible k-points) on 4 vCPUs (AMD EPYC), summing to 42 s.", "Together these used 36 vCPU-minutes."]}}